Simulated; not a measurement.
{"formula": "Ca2Pd5Cu2Ag", "space_group": "P4/mbm", "property": "relaxed structure and formation energy", "method": {"name": "r²SCAN", "program": "dft", "known_error": "On alloys and other crystals with few anions or none in our tests, it missed measured formation enthalpies by 0.05 eV per atom and volumes by 1.5% on average. Its competing phases and elements may have used any of our builds. Put on one zero, their energies agreed within 0.13 meV per atom in nine of ten, but about one magnetic run in fifty ended in another state."}, "notes": ["A learned potential took the relaxation's first steps, and DFT finished it. No distortion of lower symmetry was looked for, except any that an order of spins or orbitals brings, so the crystal may be unstable against one.", "The hull is built from a list of measured and predicted phases of these elements, in the same method. Most of those were relaxed by a learned potential and then loosely by DFT, which in a few left the potential's cell as it was.", "In our tests the cohesive energies of 22 transition metals missed by 0.4 eV per atom on average, and a compound carries its elements' errors in proportion.", "The states at the Fermi level are averaged over about 0.1 eV.", "A label such as Pd1 counts that element's sites, in the structure's order.", "Our list of phases has no other structure of this formula, so none was compared."], "structure": {"cell": {"a": 9.359, "c": 3.882}, "sites": [["Ca", "4g", 0.1772, 0.6772, 0], ["Pd", "2c", 0, 0.5, 0.5], ["Pd", "8j", 0.0672, 0.208, 0.5], ["Cu", "4g", 0.3796, 0.8796, 0], ["Ag", "2a", 0, 0, 0]], "relaxed_in": "r²SCAN", "before_relaxation": {"source": "a calculated one from the Alexandria database", "space_group": "P4/mbm", "cell": {"a": 9.452, "c": 3.947}, "sites": [["Ca", "4g", 0.1772, 0.6772, 0], ["Pd", "2c", 0, 0.5, 0.5], ["Pd", "8j", 0.0675, 0.2082, 0.5], ["Cu", "4g", 0.38, 0.88, 0], ["Ag", "2a", 0, 0, 0]]}}, "values": {"formation_energy_eV_per_atom": -0.432, "energy_above_hull_meV_per_atom": 35, "cohesive_energy_eV_per_atom": 3.96, "band_gap_eV": 0.0, "states_at_fermi_level_per_eV_per_atom": 0.25, "unenhanced_sommerfeld_coefficient_mJ_per_K2_per_mol_of_atoms": 0.6, "density_g_per_cm3": 8.27, "volume_Å3_per_atom": 17.0, "magnetic_order": "none", "dimensions_of_bonding": 3, "is_polar": false, "nearest_neighbours_Å": {"Pd–Cu": 2.51, "Ca–Cu": 2.68, "Pd–Ag": 2.82}, "neighbours": {"Ca": "3 Cu (1 at 2.68 and 2 at 2.84 Å), 10 Pd (2 at 3.04, 4 at 3.09 and 4 at 3.19 Å) and 2 Ag at 3.45 Å", "Pd1": "4 Cu at 2.51 Å, 4 Pd at 2.80 Å and 4 Ca at 3.04 Å", "Pd2": "2 Cu at 2.57 Å, 4 Pd (1 at 2.80, 2 at 2.89 and 1 at 2.97 Å), 2 Ag at 2.82 Å and 4 Ca (2 at 3.09 and 2 at 3.19 Å)", "Cu": "6 Pd (2 at 2.51 and 4 at 2.57 Å) and 3 Ca (1 at 2.68 and 2 at 2.84 Å)", "Ag": "8 Pd at 2.82 Å and 4 Ca at 3.45 Å"}, "shortest_distances_of_other_pairs_Å": {"Cu–Cu": 3.19, "Cu–Ag": 3.73, "Ca–Ca": 3.88, "Ag–Ag": 3.88}, "lowest_mixture_of_other_formulas": [{"formula": "CaPd2", "space_group": "Fd-3m", "share_of_atoms": 0.6, "formation_energy_eV_per_atom": -0.716, "structure_is_from": "the Materials Project"}, {"formula": "PdCu3", "space_group": "P4/mmm", "share_of_atoms": 0.267, "formation_energy_eV_per_atom": -0.102, "structure_is_from": "the Materials Project"}, {"formula": "PdAg3", "space_group": "P4/mmm", "share_of_atoms": 0.133, "formation_energy_eV_per_atom": -0.075, "structure_is_by_analogy": true}], "energy_above_that_mixture_meV_per_atom": 35}, "notes_on_the_results": {"notes": ["The formation energy is relative to fcc Ca, fcc Pd (ferromagnetic in r²SCAN, unlike the real metal; the moments lower that metal by about 10 meV per Pd atom), fcc Cu and fcc Ag.", "No lower state came from starting with parallel spins.", "Its electrons could fill whole bands, but these overlap the next by at least 1.25 eV."]}, "run_times": {"relaxation_and_ground_state": ["The learned potential PET-MAD, first guess at the structure, which DFT may not use (20 atoms): 17 s on 4 vCPUs (AMD EPYC).", "r²SCAN single point, 4 runs (20 atoms): from 15 s (90 k-points, light settings) to 26 s (90 k-points, spin-polarised, light settings) on 4 vCPUs (Intel Xeon), summing to 84 s.", "r²SCAN single point (20 atoms, 252 k-points): 22 s on 16 vCPUs (Intel Xeon).", "r²SCAN relaxation (20 atoms, 108 k-points, 4 steps): 15 s on 16 vCPUs (Intel Xeon).", "r²SCAN single point with band energies (20 atoms, 126 k-points, bands at 96 k-points): 42 s on 16 vCPUs (Intel Xeon).", "Together these used 28 vCPU-minutes."]}}